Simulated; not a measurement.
{"formula": "RaGd2CoO5", "space_group": "Immm", "property": "band gap", "method": {"name": "HSE06, without phonons or spin–orbit coupling, but for the values that name the coupling", "program": "dft", "known_error": "In our tests on 44 magnetic insulators of 3d metals, HSE06 missed the measured gap, mostly an edge of absorption, by 0.7 eV on average, and was usually too wide."}, "notes": ["Whether the gap is direct is judged in the zone of the magnetic cell, which is twice as large as the crystal's primitive cell and folds its bands.", "Excitations within a partly filled d shell can absorb light far below this gap.", "That is with the moments along c, and is only an estimate, since a magnet's band edges may be other states in the two methods.", "The remaining notes are on the crystal's structure and ground state.", "Nearly all the compounds of Ra from which the hull is built are copies of like elements' compounds, so a missing competing phase is likelier than usual.", "r²SCAN+U can choose the wrong magnetic order, or give one to a crystal that really has none."], "structure": {"cell": {"a": 3.804, "b": 5.901, "c": 11.647}, "sites": [["Ra", "2a", 0, 0, 0], ["Gd", "4j", 0.5, 0, 0.2959], ["Co", "2c", 0.5, 0.5, 0], ["O", "2d", 0.5, 0, 0.5], ["O", "8l", 0, 0.2389, 0.3496]], "relaxed_in": "r²SCAN+U (U = 2.3 eV on Co)", "starting_structure": "a guess, made by putting other elements into another crystal's structure, with its cell estimated from like compounds, by learned potentials and a fit to DFT's volumes"}, "values": {"band_gap_eV": 3.46, "gap_type": "direct", "least_direct_gap_eV": 3.46, "band_gap_with_spin_orbit_eV": 3.47, "sizes_of_the_largest_moments_within_atomic_spheres_μB": {"Gd": 6.88, "Co": 2.49}}, "ground_state": {"method": "r²SCAN+U", "program": "dft", "energy_above_hull_meV_per_atom": 0, "band_gap_eV": 2.66, "band_gap_with_spin_orbit_eV": 2.67, "magnetic_order": "antiferromagnetic"}, "notes_on_the_results": {"notes": ["The gap with spin–orbit coupling is HSE06's, plus the 0.01 eV that the coupling adds to the gap in r²SCAN+U on this structure."]}, "run_times": {"this_property": ["HSE06 single point with band energies (18 atoms, 30 k-points, bands at 4 k-points, spin-polarised): 37 s on 32 vCPUs (Intel Xeon)."]}}